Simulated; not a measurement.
{"fragment": "SiH2CH3", "formula": "SiCH5", "face": "tetragonal MoSi₂(112)", "about": "Part of a network of reactions for the thermal atomic layer deposition of MoSi2 on itself. The slab was cut from the crystal at rev-vdW-DF2's lattice (a = 3.215, c = 7.867 Å), and is 8.3 Å thick, with its lowest 57% of atoms held and Si outermost. In rev-vdW-DF2 it had the lowest surface energy of 19 endings of 9 low-index faces that aren't polar, each in its smallest cell, at chemical potentials midway between those of the film's equilibria with its two neighbouring solids. In rev-vdW-DF2's tests of this slab with Cl, CO and an adatom, a finer k-mesh than the energies' moved an energy of adsorption by up to 0.02 eV (1.8%), a wider cell (where the site was the same) by 0.03 eV (2.3%), and more held layers by 0.09 eV (7.4%), where the percentages are of those energies' mean size. Its outer atoms shift off their symmetric places, in patterns that lie within 0.02 eV a cell of one another. The film is taken to be this form of the crystal, though it may grow in another, or be amorphous.", "method": "Plane-wave PAW DFT. rev-vdW-DF2 made the structures and vibrations, from starts that learned potentials proposed, and r²SCAN+rVV10, optB88-vdW and RPBE are single points on those structures. optB88-vdW is close kin to rev-vdW-DF2, so their agreement shows little, and RPBE has no dispersion, so it binds large fragments too weakly. A star marks what is adsorbed. Each fragment is alone in its cell on a clean face, where a film that grows is crowded and rough. Energies are electronic, with no zero-point energy unless they say so. The slab is Mo24Si60, with its lowest 48 atoms held, in a cell of 1.24 nm² by 25 Å, with a dipole correction. Its k-mesh is 2×2 shifted for structures and 3×3 for energies, which are extrapolated from a Gaussian smearing of 0.2 eV. Each energy had a search for lower electronic states. rev-vdW-DF2's also tested for a magnet, and the other methods have spin only where it found one. Free molecules and solids were relaxed in rev-vdW-DF2 too, in cells and meshes of their own, and each method has one cutoff for them and the slab. Atoms count as bonded within 1.22 times the sum of their covalent radii plus 0.1 Å, and hollows of different stacking aren't told apart. Wavenumbers are with the slab held still, so by the reduced mass the stretch of a bond to one of its atoms is too low, by up to about half where that atom is much the lighter.", "search": "The learned potential PET-MAD relaxed 40 starts, which were made by docking it at random sites. It then tried 16 changes to the lowest. Another learned potential relaxed 96 more starts. DFT relaxed 5 of the proposed structures.", "known_errors": ["Against 9 binding energies of H, O and small molecules on Ru, Rh and Ir, derived from measurements, the mean absolute error was 0.33 eV (29% of the mean size) in rev-vdW-DF2, 0.49 (43%) in r²SCAN+rVV10, 0.33 (29%) in optB88-vdW and 0.29 (25%) in RPBE. In rev-vdW-DF2, all of them were too strong. RPBE's error is mostly that of NH₃ and two alkanes, which it binds too weakly or not at all. In rev-vdW-DF2, 7 differences between them of over 0.2 eV (0.61 on average) were 25% off, and 100% had the right sign. So rev-vdW-DF2 missed our pass mark (0.2 eV and 25%, with differences under 50% off and 85% right in sign). Trends between faces are barely tested. No measured case had a halogen, a precursor or a large ligand, or was on Mo or a compound.", "A random 75 early fragments were searched again, about three times as hard and from another seed. In rev-vdW-DF2 that found a state over 0.1 eV lower (3% of a mean formation energy) in 6 of them, by at most 0.8 eV. The larger ones among them had had about 50 to 65 starts on PET-MAD, where later ones have 112."], "first_starts_that_became_something_else_on_PET-MAD": {"SiHCH3* + H*": 7}, "formation_energy_eV": {"reaction": "CH4(g) + SiH4(g) → SiH2CH3* + 1.5 H2(g)", "rev-vdW-DF2": -0.62, "r²SCAN+rVV10": -0.67, "optB88-vdW": -0.66, "RPBE": -0.16, "range": "0.51 eV, 97% of their mean size (0.05 eV without RPBE)", "signs": "agree"}, "in_rev-vdW-DF2": {"bonded": "Si to 1 Si", "bonds_to_the_slab_Å": {"Si5–Si(s)": [2.35]}, "own_bonds_Å": {"C1–H2": 1.1, "C1–H3": 1.1, "C1–H4": 1.1, "C1–Si5": 1.88, "Si5–H6": 1.5, "Si5–H7": 1.5}, "bader_charge_e": 0.11, "bader_charges_e": {"C1": -0.71, "H2": 0.02, "H3": 0.01, "H4": 0.02, "Si5": 2.08, "H6": -0.65, "H7": -0.65}, "work_function_eV": {"clean": 4.58, "with_it": 4.48}, "largest_move_of_a_slab_atom_Å": 0.14, "wavenumbers_cm-1": "38 46 68 148 156 281 412 578 646 686 834 859 904 1234 1402 1405 2112 2120 2939 3016 3020", "structure_Å": "C1 0.00 0.00 3.23; H2 -1.04 0.06 2.88; H3 0.41 -0.98 2.92; H4 0.00 0.05 4.33; Si5 1.02 1.40 2.49; H6 2.44 1.33 2.96; H7 0.47 2.73 2.89; Si(s) 1.06 1.32 0.14"}, "run_times": ["a search for a fragment's poses with the learned potential PET-MAD (91 atoms): 334 s on 16 vCPUs (AMD EPYC).", "relaxations with a learned potential, and not DFT (91 atoms): 15 s on one shared H100.", "rev-vdW-DF2 relaxation of a slab, 6 runs (84 to 91 atoms): 23 to 396 s each on 16 vCPUs (AMD EPYC).", "rev-vdW-DF2 single point on a slab, with a search for lower electronic states, 3 runs (84 to 91 atoms): 16 to 294 s each on 16 vCPUs (AMD EPYC).", "r²SCAN+rVV10 single point on a slab, with a search for lower electronic states, 2 runs (84 to 91 atoms): 92 to 144 s each on 16 vCPUs (AMD EPYC).", "optB88-vdW single point on a slab, with a search for lower electronic states, 2 runs (84 to 91 atoms): 29 to 43 s each on 16 vCPUs (AMD EPYC).", "RPBE single point on a slab, with a search for lower electronic states, 2 runs (84 to 91 atoms): 41 to 53 s each on 16 vCPUs (AMD EPYC).", "rev-vdW-DF2 force constants of an adsorbate by finite differences in the DFT code, 2 runs (91 atoms): 279 to 561 s each on 16 vCPUs (AMD EPYC)."]}